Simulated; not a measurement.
{"formula": "SrY3Fe4O12", "space_group": "Pm", "property": "electric field gradients and quadrupole couplings", "method": {"name": "r²SCAN+U (U = 2.5 eV on Fe)", "program": "dft", "known_error": "In our tests on 74 crystals, none a known magnet or with a U, 83 quadrupole couplings lay typically 10% from the measured ones, but small ones can be far off, and in four salts with nearly degenerate d orbitals Fe's Mössbauer splittings were mostly 1.6 to 3 times too large."}, "notes": ["The gradients are for atoms at rest. Vzz is the tensor's principal value of largest size. A coupling is the size of eQVzz/h, for the isotope's tabulated quadrupole moment Q (Stone, IAEA, INDC(NDS)-0833, 2021). A site's number counts its element's sites in the structure's order.", "The gradients are those of the magnetic state, whose order, uneven filling of the orbitals or slight distortion can give a site a gradient or an asymmetry that the structure's symmetry forbids. Where it makes a site's atoms differ, the largest is given. An NQR line leaves out the hyperfine field of that order, which would split it.", "The remaining notes are on the crystal's structure and ground state.", "r²SCAN+U can choose the wrong magnetic order, or give one to a crystal that really has none."], "caution": "The crystal's structure or ground state is in some doubt; see the notes after the results.", "values": {"sites": {"Sr": {"Vzz_1e21_V_per_m2": -5.43, "asymmetry": 0.48, "isotope": "87Sr", "quadrupole_coupling_size_MHz": 40.0, "highest_NQR_line_MHz": 6.54}, "Y1": {"Vzz_1e21_V_per_m2": -7.87, "asymmetry": 0.14}, "Y2": {"Vzz_1e21_V_per_m2": -6.22, "asymmetry": 0.19}, "Y3": {"Vzz_1e21_V_per_m2": -5.27, "asymmetry": 0.37}, "Fe1": {"Vzz_1e21_V_per_m2": -2.61, "asymmetry": 0.36}, "Fe2": {"Vzz_1e21_V_per_m2": 1.19, "asymmetry": 0.67}, "O1": {"Vzz_1e21_V_per_m2": 8.38, "asymmetry": 0.19, "Vzz_axis": "along b", "isotope": "17O", "quadrupole_coupling_size_MHz": 5.19, "highest_NQR_line_MHz": 1.55}, "O2": {"Vzz_1e21_V_per_m2": 7.18, "asymmetry": 0.33, "Vzz_axis": "along b", "isotope": "17O", "quadrupole_coupling_size_MHz": 4.44, "highest_NQR_line_MHz": 1.31}, "O3": {"Vzz_1e21_V_per_m2": 7.36, "asymmetry": 0.24, "Vzz_axis": "along b", "isotope": "17O", "quadrupole_coupling_size_MHz": 4.56, "highest_NQR_line_MHz": 1.35}, "O4": {"Vzz_1e21_V_per_m2": 6.95, "asymmetry": 0.12, "Vzz_axis": "along b", "isotope": "17O", "quadrupole_coupling_size_MHz": 4.3, "highest_NQR_line_MHz": 1.29}, "O5": {"Vzz_1e21_V_per_m2": 5.94, "asymmetry": 0.74, "Vzz_axis": "towards a neighbouring Fe", "isotope": "17O", "quadrupole_coupling_size_MHz": 3.67, "highest_NQR_line_MHz": 1.01}, "O6": {"Vzz_1e21_V_per_m2": 5.02, "asymmetry": 0.07, "Vzz_axis": "at 19° to its shortest bond (to Fe)", "isotope": "17O", "quadrupole_coupling_size_MHz": 3.1, "highest_NQR_line_MHz": 0.93}, "O7": {"Vzz_1e21_V_per_m2": 4.88, "asymmetry": 0.3, "Vzz_axis": "at 16° to its shortest bond (to Fe)", "isotope": "17O", "quadrupole_coupling_size_MHz": 3.02, "highest_NQR_line_MHz": 0.891}, "O8": {"Vzz_1e21_V_per_m2": 5.2, "asymmetry": 0.21, "Vzz_axis": "at 18° to its shortest bond (to Fe)", "isotope": "17O", "quadrupole_coupling_size_MHz": 3.22, "highest_NQR_line_MHz": 0.957}}}, "structure": {"cell": {"a": 5.358, "b": 7.577, "c": 5.602, "beta": 90.15}, "sites": [["Sr", "1a", -0.0001, 0, 0.0005], ["Y", "1a", 0.4733, 0, 0.5187], ["Y", "1b", 0.5074, 0.5, 0.3908], ["Y", "1b", 0.9731, 0.5, 0.8819], ["Fe", "2c", 0.4858, 0.2512, 0.9558], ["Fe", "2c", 0.9933, 0.2506, 0.448], ["O", "1a", 0.5564, 0, 0.9178], ["O", "1a", 0.8875, 0, 0.4395], ["O", "1b", 0.0925, 0.5, 0.4799], ["O", "1b", 0.3825, 0.5, 0.9934], ["O", "2c", 0.2004, 0.2149, 0.7427], ["O", "2c", 0.3064, 0.205, 0.2668], ["O", "2c", 0.6971, 0.3072, 0.6566], ["O", "2c", 0.7899, 0.3102, 0.1532]], "relaxed_in": "r²SCAN+U (U = 2.5 eV on Fe)", "starting_structure": "a guess, made by putting other elements into another crystal's structure, and relaxing or resizing it with learned potentials"}, "ground_state": {"method": "r²SCAN+U", "program": "dft", "energy_above_hull_meV_per_atom": 27, "magnetic_order": "ferrimagnetic", "kind_of_order_is_decided_in_this_method": false}, "notes_on_the_results": {"notes": ["By Löwdin's projections, O1's p orbital along the axis of Vzz holds 1.59 electrons, and the two across it 1.74 each on average; O2's p orbital along the axis of Vzz holds 1.60 electrons, and the two across it 1.74 each on average; O3's p orbital along the axis of Vzz holds 1.59 electrons, and the two across it 1.74 each on average. These counts move charge from anions to cations, so they compare only between sites with like neighbours, and to about 0.03 electron. In our tests an imbalance of under 0.2 electron followed the gradient poorly.", "At Sr, Y1, Y2, Y3, Fe1 and Fe2, a coarser mesh of k-points may change the gradient by up to a quarter, or by 0.04 × 10²¹ V/m² where it is small.", "The remaining notes are on the crystal's structure and ground state.", "Its opposed Fe moments are equal, as in an antiferromagnet, and it counts as ferrimagnetic only because no symmetry relates their sites.", "The electrons with a U may settle in several states, and this is the lowest that a search found in this cell.", "The ground state's Fermi level lies about 0.4 eV below a gap of about 1.6 eV, with 1 hole between them for every 20 atoms. A functional without exact exchange, or a high symmetry, can spread out a carrier that the real crystal traps.", "The crystal comes out as a metal with its U, which suits insulators: a U favours moments, and an order of charges or orbitals that would open a gap can be missed."]}, "run_times": {"this_property": ["r²SCAN+U single point with electric field gradients, 2 runs (20 atoms, spin-polarised): 2.1 min (392 k-points) and 3.3 min (840 k-points) on 16 vCPUs (AMD EPYC).", "r²SCAN+U single point (20 atoms, 392 k-points, spin-polarised): 2.2 min on 16 vCPUs (AMD EPYC).", "Together these used 2.0 vCPU-hours."]}}